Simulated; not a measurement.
{"formula": "ScTiGa6", "space_group": "P4/mmm", "property": "electric field gradients and quadrupole couplings", "method": {"name": "r²SCAN", "program": "dft", "known_error": "In our tests on 74 crystals, 83 quadrupole couplings of various elements lay typically 10% from the measured ones, and within 25% four times in five, though small ones can be far off."}, "notes": ["The gradients are for atoms at rest. Vzz is the tensor's principal value of largest size. A coupling is the size of eQVzz/h, for the isotope's tabulated quadrupole moment Q (Stone, IAEA, INDC(NDS)-0833, 2021). A site's number counts its element's sites in the structure's order."], "caution": "Some of these results are doubtful; see the notes after them.", "values": {"sites": {"Sc": {"Vzz_1e21_V_per_m2": -0.03}, "Ti": {"Vzz_1e21_V_per_m2": -0.21, "asymmetry": 0.0, "isotope": "49Ti", "quadrupole_coupling_size_MHz": 1.24, "highest_NQR_line_MHz": 0.266}, "Ga1": {"Vzz_1e21_V_per_m2": 6.47, "asymmetry": 0.12, "Vzz_axis": "along c", "isotope": "69Ga", "quadrupole_coupling_size_MHz": 26.8, "highest_NQR_line_MHz": 13.4}, "Ga2": {"Vzz_1e21_V_per_m2": 6.59, "asymmetry": 0.02, "Vzz_axis": "at right angles to c", "isotope": "69Ga", "quadrupole_coupling_size_MHz": 27.3, "highest_NQR_line_MHz": 13.6}}}, "structure": {"cell": {"a": 5.676, "c": 3.995}, "sites": [["Sc", "1a", 0, 0, 0], ["Ti", "1c", 0.5, 0.5, 0], ["Ga", "2f", 0, 0.5, 0], ["Ga", "4k", 0.2546, 0.2546, 0.5]], "relaxed_in": "r²SCAN", "starting_structure": "a calculated one from the Alexandria database"}, "ground_state": {"method": "r²SCAN", "program": "dft", "energy_above_hull_meV_per_atom": 31, "magnetic_order": "none"}, "notes_on_the_results": {"notes": ["By Löwdin's projections, Ga1's p orbital along the axis of Vzz holds 0.61 electrons, and the two across it 0.77 each on average; Ga2's p orbital along the axis of Vzz holds 0.61 electrons, and the two across it 0.77 each on average. These counts move charge from anions to cations, so they compare only between sites with like neighbours, and to about 0.03 electron. In our tests an imbalance of under 0.2 electron followed the gradient poorly.", "At Sc and Ti, a coarser mesh of k-points may change the gradient by up to a quarter, or by 0.04 × 10²¹ V/m² where it is small.", "At Sc the asymmetry comes out as 0.00, and 45Sc's coupling and highest NQR line as 0.152 and 0.033 MHz. Only Vzz is given as a value, and it shows only that the gradient is near zero, since in a metal so small a one may be mostly the k-mesh's noise."]}, "run_times": {"this_property": ["r²SCAN single point with electric field gradients (8 atoms, 3,000 k-points): 15 s on 16 vCPUs (AMD EPYC).", "r²SCAN single point with electric field gradients (8 atoms, 1,408 k-points): 32 s on 4 vCPUs (AMD EPYC).", "r²SCAN single point (8 atoms, 648 k-points): 21 s on 4 vCPUs (AMD EPYC).", "Together these used 7.5 vCPU-minutes."]}}